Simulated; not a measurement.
{"formula": "Pd4Ag", "space_group": "Immm", "property": "relaxed structure and formation energy", "method": {"name": "r²SCAN", "program": "dft", "known_error": "On alloys and other crystals with few anions or none in our tests, it missed measured formation enthalpies by 0.05 eV per atom and volumes by 1.5% on average. Its competing phases and elements may have used any of our builds. Put on one zero, their energies agreed within 0.13 meV per atom in nine of ten, but about one magnetic run in fifty ended in another state."}, "notes": ["A learned potential took the relaxation's first steps, and DFT finished it. No distortion of lower symmetry was looked for, except any that an order of spins or orbitals brings, so the crystal may be unstable against one.", "The hull is built from a list of measured and predicted phases of these elements, in the same method. Most of those were relaxed by a learned potential and then loosely by DFT, which in a few left the potential's cell as it was.", "In our tests the cohesive energies of 22 transition metals missed by 0.4 eV per atom on average, and a compound carries its elements' errors in proportion.", "The states at the Fermi level are averaged over about 0.1 eV.", "A label such as Pd1 counts that element's sites, in the structure's order.", "The formation energy is relative to fcc Pd (ferromagnetic in r²SCAN, unlike the real metal; the moments lower that metal by about 10 meV per Pd atom) and fcc Ag."], "caution": "Some of these results are doubtful; see the notes after them.", "structure": {"cell": {"a": 2.789, "b": 3.939, "c": 13.995}, "sites": [["Pd", "4i", 0, 0, 0.2014], ["Pd", "4i", 0, 0, 0.3978], ["Ag", "2a", 0, 0, 0]], "relaxed_in": "r²SCAN", "before_relaxation": {"source": "a calculated one from the Alexandria database", "space_group": "Immm", "cell": {"a": 2.816, "b": 3.985, "c": 14.119}, "sites": [["Pd", "4i", 0, 0, 0.2014], ["Pd", "4i", 0, 0, 0.3977], ["Ag", "2a", 0, 0, 0]]}}, "values": {"formation_energy_eV_per_atom": -0.014, "energy_above_hull_meV_per_atom": 17, "cohesive_energy_eV_per_atom": 3.87, "band_gap_eV": 0.0, "states_at_fermi_level_per_eV_per_atom": 1.18, "unenhanced_sommerfeld_coefficient_mJ_per_K2_per_mol_of_atoms": 2.77, "density_g_per_cm3": 11.53, "volume_Å3_per_atom": 15.37, "magnetic_order": "ferromagnetic", "kind_of_order_is_decided_in_this_method": false, "net_moment_μB_per_formula_unit": 1.17, "dimensions_of_bonding": 3, "is_polar": false, "nearest_neighbours_Å": {"Pd–Pd": 2.75, "Ag–Ag": 2.79}, "neighbours": {"Pd1": "11 Pd at 2.75 to 2.79 Å and 1 Ag at 2.82 Å [cuboctahedron]", "Pd2": "8 Pd at 2.75 to 2.86 Å and 4 Ag at 2.80 Å [cuboctahedron]", "Ag": "2 Ag at 2.79 Å and 10 Pd (8 at 2.80 and 2 at 2.82 Å) [cuboctahedron]"}, "lowest_mixture_of_other_formulas": [{"formula": "Pd", "share_of_atoms": 0.6}, {"formula": "PdAg", "space_group": "R-3m", "share_of_atoms": 0.4, "formation_energy_eV_per_atom": -0.076, "structure_is_from": "the Materials Project"}], "energy_above_that_mixture_meV_per_atom": 17}, "notes_on_the_results": {"notes": ["Another structure of this formula, one built by analogy with a form of Pt₄Ag, in space group R-3m, lies 3 meV per atom below the crystal, which counts as a tie, and has nearly the same volume.", "The magnetic order is undecided, since the lowest states are too close to rank with confidence. DFT often gives a metal weak moments that the real one lacks, so this one's may not be real."]}, "run_times": {"relaxation_and_ground_state": ["The learned potential PET-MAD, first guess at the structure, which DFT may not use (5 atoms): 12 s on 4 vCPUs (AMD EPYC).", "r²SCAN single point, 10 runs: from 8 s (5 atoms, 120 k-points, spin-polarised) to 1.9 min (10 atoms, 280 k-points, spin-polarised, light settings) on 4 vCPUs, summing to 4.3 min.", "r²SCAN single point (10 atoms, 600 k-points, spin-polarised): 21 s on 16 vCPUs (AMD EPYC).", "r²SCAN relaxation, 2 runs (spin-polarised, 4 steps): 12 s (5 atoms, 480 k-points) and 34 s (10 atoms, 600 k-points) on 16 vCPUs.", "r²SCAN single point, 4 runs (spin-polarised, light settings): from 73 s (5 atoms, 560 k-points) to 2.5 min (10 atoms, 280 k-points) on 4 vCPUs (AMD EPYC), summing to 6.9 min.", "r²SCAN single point, 12 runs (10 atoms, 400 k-points, spin-polarised, light settings): 27 to 38 s each on 16 vCPUs (AMD EPYC), summing to 6.7 min.", "r²SCAN single point with band energies (5 atoms, 1,200 k-points, bands at 420 k-points, spin-polarised): 16 s on 16 vCPUs (AMD EPYC).", "Together these used 2.9 vCPU-hours."]}}